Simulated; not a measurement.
{"formula": "Sr2V2O4(SeO3)3", "space_group": "P2_1/c", "property": "spin–orbit splittings at the band edges", "method": {"name": "r²SCAN with spin–orbit coupling", "program": "dft", "known_error": "In our tests on 11 semiconductors with no atom heavier than tellurium, r²SCAN's split-off energies were typically 5% under the measured ones (in Carrier and Wei, arXiv:cond-mat/0403409), while its gaps are usually too narrow, and its spin splittings have had only one test against measurement (Sakano et al., arXiv:1205.3005)."}, "notes": ["The bands, and so the gap, were made self-consistent with spin–orbit coupling, with no atom moved.", "The crystal has an inversion, which with time reversal keeps every level twofold, so no band's spins are split.", "Coordinates of k are in the reciprocal axes of the conventional cell.", "The remaining notes are on the crystal's structure and ground state.", "In our tests on thirteen oxides of pentavalent V, the gap in r²SCAN was from 13% narrower than the measured one to 30% wider, and more often wider."], "structure": {"cell": {"a": 14.836, "b": 9.741, "c": 8.42, "beta": 96.82}, "sites": [["Sr", "4e", 0.0409, 0.183, 0.1443], ["Sr", "4e", 0.3522, 0.2198, 0.5934], ["V", "4e", 0.1349, 0.5061, 0.0415], ["V", "4e", 0.4167, 0.5552, 0.4032], ["Se", "4e", 0.1463, 0.6757, 0.7096], ["Se", "4e", 0.2121, 0.0399, 0.9049], ["Se", "4e", 0.4189, 0.5442, 0.7984], ["O", "4e", 0.0624, 0.5903, 0.5996], ["O", "4e", 0.0684, 0.1087, 0.44], ["O", "4e", 0.1087, 0.6607, 0.8965], ["O", "4e", 0.1118, 0.656, 0.1958], ["O", "4e", 0.1374, 0.0992, 0.7404], ["O", "4e", 0.192, 0.1539, 0.0445], ["O", "4e", 0.2379, 0.0195, 0.5061], ["O", "4e", 0.3124, 0.1045, 0.8541], ["O", "4e", 0.3515, 0.6666, 0.3081], ["O", "4e", 0.3654, 0.5587, 0.6056], ["O", "4e", 0.3982, 0.1201, 0.3348], ["O", "4e", 0.4658, 0.0438, 0.7272], ["O", "4e", 0.485, 0.132, 0.0335]], "relaxed_in": "r²SCAN", "starting_structure": "a measured one from the Crystallography Open Database"}, "values": {"r²SCAN_gap_without_the_coupling_eV": 2.77, "r²SCAN_gap_with_the_coupling_eV": 2.77, "valence_top_at": "near k = (0.17, 0, −0.33)", "conduction_bottom_at": "zone-boundary point k = (0.5, 0, 0)", "valence_spin_splitting_meV": 0, "valence_spin_splitting_coefficient_α_eV_Å": 0, "conduction_spin_splitting_meV": 0, "conduction_spin_splitting_coefficient_α_eV_Å": 0}, "measured": ["Measured: band gap 2.96 eV (powder, UV-vis diffuse reflectance)."], "ground_state": {"method": "r²SCAN", "program": "dft", "energy_above_hull_meV_per_atom": 0, "magnetic_order": "none"}, "notes_on_the_results": {"notes": ["Without the coupling, neither edge is a threefold level that lies clear of the other bands, so no split-off energy is given."]}, "run_times": {"this_property": ["r²SCAN+SOC single point with band energies (80 atoms, 12 k-points, with a search for the band edges over many further k-points): 2.3 min on 16 vCPUs (AMD EPYC)."]}}